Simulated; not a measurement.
{"formula": "Ti4InPN2", "space_group": "P-6m2", "property": "optical response and colour of a metal", "method": {"name": "r²SCAN", "program": "dft", "known_error": "In our tests on 21 metals, its reflectance near 633 nm missed the measured one by 4 percentage points in the median, but by 19 to 28 in copper, TiN and AuAl₂, and in an earlier test by 38 in VN."}, "notes": ["The spectrum is that of independent particles, without local fields or spin–orbit coupling. The free electrons' damping isn't calculated, but taken as 0.1 eV. The transitions between bands are smeared by 0.1 eV, and their lifetimes, which would smooth peaks and dips, are left out.", "A reflectance is a flat surface's at normal incidence, and the colour is that of its mirror reflection in daylight. They and ε are means over polarisations. The film is free-standing and has that mean ε, and the sunlight is AM1.5G. The sphere is far smaller than the wavelength, and a value for a range is a mean over photon energy. The dip is the lowest clear local minimum from 390 to 750 nm, and its place is only rough.", "The lowest plasmon is taken as the first energy at which ε₁ rises through zero with an ε₂ under 2, or under 5 if that zero is sharp. The strongest peak of energy loss can lie far higher. Over 8 eV ε₁ often grazes zero, so the plasmon can be many eV wide, and another zero could have counted. Its energy hasn't been tested against measurement."], "values": {"unscreened_plasma_energy_of_free_electrons_eV": 2.76, "least_unscreened_plasma_energy_over_polarisations_eV": 2.68, "polarisation_of_plasmon_and_onset": "none, as they are those of the mean ε", "lowest_plasmon_eV": 15.99, "interband_onset_eV": null, "reflectance_percent": {"450 nm": 51, "550 nm": 53, "633 nm": 55, "650 nm": 54}, "permittivity_at_633_nm": {"ε1": 2.1, "ε2": 23}, "dip_in_reflectance": {"wavelength_nm": 470, "reflectance_percent": 49}, "interband_ε2": {"0.5 eV": 60, "0.75 eV": 50, "1 eV": 34, "1.25 eV": 27, "1.5 eV": 25, "2 eV": 22, "3 eV": 14, "5 eV": 8.6}, "colour_CIELAB": {"L*": 78, "a*": 1, "b*": 2, "C*": 2}, "sunlight_absorbed_by_an_opaque_piece_percent": 44, "daylight_through_a_10_nm_film_percent": 22, "width_of_hyperbolic_range_eV": 0.0, "absorption_of_a_small_sphere_in_water_um2_per_um3": {"400 to 700 nm": 14, "700 to 1350 nm": 5.1}, "mean_interband_ε2_from_800_to_2500_nm": 38}, "structure": {"cell": {"a": 3.113, "c": 12.626}, "sites": [["Ti", "2g", 0, 0, 0.3655], ["Ti", "2h", "1/3", "2/3", 0.1886], ["In", "1a", 0, 0, 0], ["P", "1d", "1/3", "2/3", 0.5], ["N", "2i", "2/3", "1/3", 0.2728]], "relaxed_in": "r²SCAN", "starting_structure": "a calculated one from the Open Quantum Materials Database"}, "ground_state": {"method": "r²SCAN", "program": "dft", "energy_above_hull_meV_per_atom": 60, "magnetic_order": "none"}, "notes_on_the_results": {"notes": ["The free electrons' plasma energy is 2.76 eV (2.7 across c and 2.9 along c). The mean ε₁ first rises through zero at 0.43 eV, but with an ε₂ of 74 that is too damped to count as a plasmon. The lowest zero that is sharp, or has little loss, is the plasmon at 15.99 eV.", "The mean ε₂ of the transitions between bands is already over 1 at 0.3 eV, the lowest energy that is looked at, so no onset is given. A clear window, in which it stays under 1 just above the plasmon, is looked for only where the plasmon lies under 5 eV.", "At 633 nm, depending on the polarisation, it reflects 56% across c and 52% along c, a contrast of 4 points.", "The absorption of a small sphere of it in water has no strong, clear peak between 0.5 and 5 eV, but rises to 57 μm² per μm³ by 5 eV. The sphere's plasmon needs ε₁ near −3.5 and a small ε₂.", "From 3.78 eV to 4.52 eV, ε₁ is negative for one polarisation and positive for another, and that is the widest of several such stretches. But to count as hyperbolic it has to be larger in size than ε₂ in both, and no such range is 0.05 eV wide. Within that stretch it comes nearest at 4.44 eV, where ε is −1.3 + 11i across c and 1.6 + 13i along c."]}, "run_times": {"this_property": ["r²SCAN single point with independent-particle optics (8 atoms, 784 k-points, 93 bands, k·p interpolation between the k-points): 55 s on 4 vCPUs (Intel Xeon)."]}}